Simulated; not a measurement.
{"formula": "La6SbSe3S2", "space_group": "C2/m", "property": "orbital make-up of the electronic states", "method": {"name": "r²SCAN+rVV10, with Löwdin's projections of the states", "program": "our DFT code", "known_error": "In our tests on 61 crystals, our DFT code and VASP agreed within 0.05 eV on a centre and 1 point on a share nine times in ten, but another choice of orbitals often changes a share by 10 to 60% of itself, and typically moves a centre by 0.1 eV, or by 0.3 for an early metal's d and 0.7 for a metal's p."}, "notes": ["Our DFT code projects the states on free atoms' orbitals, made orthogonal by Löwdin's method, and our own script averages over energy, so counts and shares are approximate.", "A shell's centre is the mean energy of the middle 80% of its filled states, over all its element's atoms, and its marks are the means around their 10% and 90% points. Its count includes its share of the bonds, so a formally empty shell has one too.", "Energies are from the Fermi level, and states are counted down to −12 eV, or −17 for La 5d, Sb 5s, Sb 5p, Se 4p and S 3p. A shell may have gaps between its marks, so its centre is a mean and needn't be a level. Weight in a distant band can pull a mark far out, and the centre too.", "Densities of states are of both spins, and are converged to about 5%, except beside narrow peaks and in dips. Those at the Fermi level are averaged over about 0.1 eV, so beside a steep edge they take in its tail.", "The rest of the states lies in shells that aren't named, such as most elements' outer s, or in no orbital, as between the atoms. Most metals' empty p shells aren't projected on, so their neighbours' counts and shares take in part of that weight.", "The d shell of La is wide enough to take in part of the neighbours' states, so its weight in the filled states and at the Fermi level can be too high.", "The f shell of La is empty in the free atom, so its count is mixed in from other states, and its weight in the filled states and at the Fermi level depends much on the projection.", "These states are calculated without spin–orbit coupling, which would split Sb 5p and Se 4p."], "structure": {"cell": {"a": 18.783, "b": 4.309, "c": 8.623, "beta": 103.5}, "sites": [["La", "4i", 0.1713, 0, 0.0976], ["La", "4i", 0.1707, 0, 0.5746], ["La", "4i", 0.494, 0, 0.7375], ["Sb", "2a", 0, 0, 0], ["Se", "2c", 0, 0, 0.5], ["Se", "4i", 0.3368, 0, 0.1688], ["S", "4i", 0.3315, 0, 0.6646]], "relaxed_in": "r²SCAN+rVV10", "starting_structure": "a calculated one from the Alexandria database"}, "values": {"filled_shells": {"La 5d": {"electrons_per_atom": 2.1, "centre_eV": null, "lower_mark_eV": null, "upper_mark_eV": -0.3}, "La 4f": {"electrons_per_atom": 0.2, "centre_eV": -2.27, "lower_mark_eV": -4.7, "upper_mark_eV": -0.1}, "Sb 5s": {"electrons_per_atom": 1.4, "centre_eV": -9.37, "lower_mark_eV": -9.5, "upper_mark_eV": -8.8}, "Sb 5p": {"electrons_per_atom": 3.6, "centre_eV": -2.49, "lower_mark_eV": -3.5, "upper_mark_eV": -2.0}, "Se 4p": {"electrons_per_atom": 4.5, "centre_eV": -4.32, "lower_mark_eV": -5.1, "upper_mark_eV": -3.6}, "S 3p": {"electrons_per_atom": 4.5, "centre_eV": -4.68, "lower_mark_eV": -5.3, "upper_mark_eV": -4.0}}, "states_at_the_fermi_level_per_eV_per_atom": 0.53, "mean_states_per_eV_per_atom_in_ranges_from_the_fermi_level": {"−1.5 to 0 eV": 0.28, "−0.3 to 0 eV": 0.43, "0 to 0.3 eV": 0.6, "0 to 1.5 eV": 1.21}, "shares_at_the_fermi_level_percent": {"La 5d": 71, "La 4f": 17, "Se 4p": 3, "S 3p": 2, "Sb 5p": 2, "the rest": 5}, "states_at_the_fermi_level_per_eV_per_atom_of_its_element": {"La 5d": 0.76, "La 4f": 0.18, "Sb 5s": 0.002, "Sb 5p": 0.1, "Se 4p": 0.064, "S 3p": 0.054}}, "ground_state": {"method": "r²SCAN+rVV10", "program": "our DFT code", "energy_above_hull_meV_per_atom": 31, "magnetic_order": "none"}, "notes_on_the_results": {"notes": ["Part of La 5d lies far down, among the s bands, which pull its lower mark down to −8.9 eV, and can pull its centre too, which comes out at −3.20 eV, so neither is given as a value.", "Within 1.5 eV of the Fermi level the density of states, per eV and atom and averaged over about 0.1 eV, is highest (5.26) at the upper end of that range. Within 1.5 eV of the Fermi level it is lowest (0.066) at the lower end of that range."]}, "run_times": {"this_property": ["Our DFT code, r²SCAN+rVV10 single point with density of states (12 atoms, 405 k-points, 2,048-point k-mesh for the density of states): 1.9 min on 16 vCPUs (AMD EPYC)."]}}